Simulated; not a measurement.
{"material": "amorphous As₇S₆₉Se₂₄", "family": "selector and phase-change alloys", "design": {"base": "S", "second": "Se", "second_percent": 24, "third": "As", "third_percent": 7, "fourth": null, "fourth_percent": 0}, "nominal_atomic_percent": {"As": 7.0, "S": 69.0, "Se": 24.0}, "method": "One cell of this glass, which learned potentials quenched from the melt and DFT then relaxed. One cell's values scatter about the glass's. The melts were cooled under a load, which was chosen to bring six trial glasses near their measured densities. So fast a quench leaves more disorder than a real glass has, and the composition may really crystallise or unmix. VASP then calculated the cells in r²SCAN+rVV10 at one k-point, without spin. A learned potential proposes how the ions follow a strain or a field, and directions in which it slides are pinned. That can leave one cell's modulus a fifth too high. The moduli are Voigt's averages, an upper bound. Neighbours are counted within 0.4 Å of the sum of their covalent radii but not across four-membered rings, and their means are over the atoms. The mean bond length averages each kind of bond's median. The formation energy is from the elements' crystals and molecules, with no correction. The electrons' responses are plain r²SCAN's. The spectrum is of independent electrons on a finer mesh, with the empty bands raised by HSE06's shift. Tauc's line is fitted where α is 100,000 to 400,000 per cm. The index is at 1550 nm, from that spectrum alone. The index leaves out the defects' absorption, below the Tauc gap or under 0.25 eV in r²SCAN. A nearly gapless cell's index can be a fifth from the others'.", "check_against_measurements": {"summary": "Against measurements on chalcogenide films and glasses, this method's mean error, and its root-mean-square error in a change, were: density 3% low and 4% (32 cases, and 1 with no value); Young's modulus 14% low and 20% (32 cases); index 7% high and 11% (18 cases); dielectric constant κ 4% high and 24% (8 cases, and 2 with no value); Tauc gap 22% low and 29% (27 cases). Over amorphous materials of all sorts, they were 1% high and 2% for 50 bond lengths, and 1% high and 13% for 53 coordination numbers. Between like materials the Tauc gap did no better than predicting no change. There were too few cases to judge dielectric constant κ. No formation energy or thermal conductivity was compared.", "properties": {"density": {"bar": "met", "least_change_taken_as_resolved": "10%"}, "Young's modulus": {"bar": "missed, with an error in a change of 20%, against a bar of 13% and 44% for predicting no change", "least_change_taken_as_resolved": "22%"}, "refractive index": {"bar": "missed, with an error in a change of 11%, against a bar of 3.5% and 22% for predicting no change", "least_change_taken_as_resolved": "13%"}, "mean bond length": {"bar": "missed, with an error in a change of 2.7% among films, against a bar of 2% and 22% for predicting no change", "least_change_taken_as_resolved": "4%"}, "mean coordination number": {"bar": "missed, with an error in a change of 13% (15% among films), against a bar of 10% and 69% for predicting no change", "least_change_taken_as_resolved": "17%"}}, "failed": {"Tauc gap, between like materials": "an error in a change of 29%, against a bar of 9% and 24% for predicting no change"}}, "atoms_in_the_cell": {"As": 6, "S": 68, "Se": 24}, "density_g_per_cm3": 2.663, "youngs_modulus_gpa": 8.59, "mean_coordination": 2.061, "mean_bond_length_angstrom": 2.168, "formation_energy_ev_per_atom": 0.074, "static_dielectric_constant": 5.32, "refractive_index": 2.203, "tauc_gap_ev": 2.097, "bulk_modulus_gpa": 8.257, "shear_modulus_gpa": 3.238, "electronic_dielectric_constant": 4.84, "hse06_gap_between_levels_at_gamma_ev": 2.138, "failures": [], "structure_from_the_learned_potential": {"cubic_cell_side_angstrom": 14.076, "positions_angstrom": {"As": [[4.433, 1.274, 14.058], [6.957, 0.28, 6.865], [4.913, 6.94, 4.745], [1.586, 10.521, 13.804], [8.896, 11.216, 6.748], [1.724, 3.132, 14.042]], "S": [[4.662, 1.668, 9.371], [12.991, 4.875, 4.11], [6.674, 10.904, 7.141], [3.107, 4.199, 11.528], [6.104, 12.615, 8.085], [2.26, 13.982, 2.466], [11.967, 13.891, 5.782], [8.724, 3.878, 4.485], [13.994, 4.629, 10.736], [2.423, 0.004, 7.799], [5.41, 3.553, 9.257], [3.185, 6.221, 11.863], [13.42, 11.327, 7.889], [1.74, 9.693, 10.471], [12.006, 3.102, 4.031], [12.024, 10.969, 3.837], [9.695, 5.165, 12.133], [10.125, 10.763, 3.241], [11.639, 0.159, 10.833], [13.133, 8.059, 8.807], [4.463, 8.369, 7.971], [5.265, 4.947, 3.629], [7.526, 6.426, 6.874], [8.455, 3.129, 8.131], [11.805, 0.97, 7.696], [1.678, 3.923, 10.031], [7.958, 2.095, 3.732], [6.556, 3.564, 7.536], [8.075, 14.03, 13.235], [3.72, 3.118, 1.06], [2.838, 0.576, 4.299], [5.876, 2.625, 12.927], [8.027, 6.717, 8.872], [12.154, 6.029, 2.549], [11.329, 6.326, 12.618], [10.434, 3.216, 5.39], [3.319, 1.783, 7.727], [8.723, 6.821, 2.706], [13.586, 1.707, 8.087], [7.515, 2.421, 1.783], [6.211, 7.337, 13.081], [4.512, 1.719, 4.223], [13.857, 6.572, 7.687], [13.091, 11.455, 11.925], [2.836, 11.083, 9.397], [9.423, 10.332, 9.79], [11.116, 5.31, 8.994], [2.717, 6.654, 5.176], [9.511, 12.088, 8.759], [10.454, 8.754, 0.659], [8.057, 8.133, 5.87], [7.862, 10.521, 12.863], [3.204, 6.876, 8.553], [5.436, 6.115, 0.376], [0.379, 2.433, 1.709], [10.703, 13.936, 2.603], [10.012, 7.101, 9.013], [10.591, 8.238, 12.756], [0.804, 12.251, 12.566], [12.13, 5.374, 7.259], [13.876, 13.746, 5.421], [8.536, 8.376, 1.417], [11.239, 2.034, 11.386], [3.504, 11.542, 0.369], [2.798, 9.383, 12.176], [13.778, 6.767, 1.611], [12.704, 13.688, 2.12], [9.783, 12.314, 1.816]], "Se": [[2.342, 1.138, 12.833], [3.272, 11.909, 2.497], [8.588, 4.836, 13.963], [7.114, 1.238, 11.73], [7.44, 10.051, 10.74], [8.407, 0.965, 8.678], [9.746, 7.527, 4.57], [5.149, 6.846, 11.108], [3.217, 5.343, 6.895], [0.563, 11.66, 6.122], [4.673, 8.451, 2.851], [13.134, 1.062, 0.534], [9.422, 2.72, 0.682], [0.747, 0.184, 9.257], [13.063, 3.173, 12.187], [13.477, 10.402, 2.186], [3.5, 3.776, 4.256], [3.648, 7.165, 1.207], [8.527, 13.196, 5.49], [6.722, 12.278, 13.493], [12.126, 9.588, 7.495], [3.103, 10.058, 7.459], [11.491, 12.779, 12.626], [0.48, 8.44, 2.876]]}}, "structure_relaxed_by_dft": {"cubic_cell_side_angstrom": 14.131, "positions_angstrom": {"As": [[4.31, 1.337, 14.129], [7.254, 0.34, 6.864], [4.943, 6.915, 4.619], [1.607, 10.714, 13.758], [9.046, 11.228, 7.107], [1.58, 3.205, 0.011]], "S": [[4.612, 1.784, 9.398], [13.022, 4.952, 4.05], [6.774, 11.059, 7.258], [3.031, 4.316, 11.649], [6.246, 12.806, 8.126], [2.288, 14.026, 2.603], [12.238, 13.907, 5.533], [8.777, 3.832, 4.597], [13.963, 4.639, 10.855], [2.26, 0.113, 8.021], [5.307, 3.685, 9.329], [3.181, 6.361, 11.909], [13.821, 11.286, 8.151], [1.925, 9.728, 10.483], [12.067, 3.167, 4.1], [12.034, 10.832, 3.827], [9.696, 5.094, 12.158], [10.141, 10.691, 3.163], [11.649, 0.236, 10.888], [13.271, 8.009, 9.103], [4.526, 8.438, 7.986], [5.348, 4.957, 3.47], [7.618, 6.524, 6.825], [8.463, 3.229, 8.392], [11.761, 0.456, 7.495], [1.637, 4.015, 10.159], [8.162, 2.013, 3.784], [6.606, 3.679, 7.713], [8.109, 14.075, 13.227], [3.618, 3.202, 1.046], [3.022, 0.568, 4.38], [5.836, 2.635, 13.05], [8.05, 6.951, 8.792], [12.184, 6.029, 2.444], [11.294, 6.326, 12.598], [10.53, 3.29, 5.485], [3.285, 1.802, 7.738], [8.772, 6.705, 2.615], [13.24, 1.676, 8.092], [7.726, 2.267, 1.827], [6.378, 7.188, 12.963], [4.732, 1.672, 4.185], [13.89, 6.653, 7.769], [13.15, 11.541, 11.844], [3.004, 11.174, 9.413], [9.325, 10.377, 10.159], [11.063, 5.441, 8.918], [2.742, 6.589, 5.083], [9.529, 12.139, 9.147], [10.356, 8.752, 0.56], [8.074, 8.179, 5.689], [7.449, 10.57, 13.02], [3.089, 7.045, 8.465], [5.499, 6.049, 0.193], [0.245, 2.372, 1.694], [10.691, 13.875, 2.512], [10.048, 7.261, 9.049], [10.482, 8.209, 12.723], [0.845, 12.336, 12.375], [12.103, 5.615, 7.208], [0.064, 13.543, 5.556], [8.482, 8.271, 1.334], [11.286, 2.092, 11.527], [3.509, 11.688, 0.399], [2.931, 9.556, 12.214], [13.812, 6.748, 1.493], [12.72, 13.637, 2.136], [9.882, 12.21, 1.707]], "Se": [[2.21, 1.252, 12.863], [3.205, 11.935, 2.539], [8.647, 4.737, 14.014], [7.079, 1.274, 11.81], [7.226, 10.144, 10.858], [8.445, 1.036, 8.842], [9.768, 7.496, 4.44], [5.07, 6.992, 11.044], [3.271, 5.447, 6.909], [0.504, 11.405, 6.082], [4.779, 8.431, 2.722], [13.254, 0.848, 0.487], [9.61, 2.68, 0.728], [0.531, 0.503, 9.367], [13.087, 3.221, 12.353], [13.511, 10.375, 2.182], [3.719, 3.703, 4.347], [3.758, 7.201, 1.031], [8.912, 13.19, 5.736], [6.574, 12.488, 13.576], [12.26, 9.757, 8.126], [3.275, 10.182, 7.463], [11.577, 12.86, 12.618], [0.486, 8.396, 2.757]]}}, "run_times": ["melt and quench on a learned NEP in LAMMPS, and an anneal on PET-MAD-S 1.6, 6 runs (98 to 102 atoms): 838 to 1,431 s each on 4 vCPUs (AMD EPYC, Intel Xeon).", "r²SCAN+rVV10 relaxation in VASP, 6 runs (98 to 102 atoms): 552 to 5,567 s each on 16 vCPUs (AMD EPYC, Intel Xeon).", "r²SCAN response to a field in VASP, 3 runs (98 to 102 atoms): 1,099 to 1,894 s each on 16 vCPUs (AMD EPYC, Intel Xeon).", "r²SCAN+rVV10 force constants in VASP, 3 runs (98 to 102 atoms): 406 to 748 s each on 16 vCPUs (AMD EPYC, Intel Xeon).", "r²SCAN+rVV10 elastic constants in VASP, 5 runs (98 to 102 atoms): 676 to 1,121 s each on 16 vCPUs (AMD EPYC, Intel Xeon).", "HSE06 levels in VASP, 4 runs (98 to 102 atoms): 155 to 3,540 s each on 16 vCPUs (AMD EPYC, Intel Xeon).", "r²SCAN optical spectrum in VASP, 4 runs (98 to 102 atoms): 627 to 1,345 s each on 16 vCPUs (AMD EPYC).", "r²SCAN response to a field in VASP, with no result: 652 s on 16 vCPUs (Intel Xeon).", "r²SCAN+rVV10 elastic constants in VASP, with no result: 2,000 s on 16 vCPUs (Intel Xeon)."]}